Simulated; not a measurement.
{"material": "amorphous SiO₂/largely crystalline HfO₂ with an oxide layer of 75% Pb and 25% Sc", "family": "dipole layers between amorphous silica and largely crystalline hafnia", "design": {"dopant": "Sc", "codopant": "Pb", "share": 75}, "added_cations_1e14_per_cm2": {"Pb": 5.44, "Sc": 1.81}, "method": "Learned potentials made this structure. NEP89 quenched the two films, and PET-MAD relaxed them, and then, with every mass set to 25 u, melted the middle of the stack at 5000 K, held it at 3200 K for 4.5 ps, cooled it to 1400 K in 9 ps and then to 100 K, and relaxed it. r²SCAN at 500 eV (PAW, Γ point, dipole correction) then relaxed it for up to 12 steps, towards 0.12 eV/Å. Atoms tagged 0 stayed where the potentials put them, and those tagged 2 moved as one body. The undoped stacks' and crystalline oxides' values were calculated beforehand in the DFT code, with the same PAW files. A threshold shift is the vacuum step of a blank, which is the same stack with a layer of HfO₂, less this stack's.", "check_against_measurements": "This method missed its check: for six elements, differences between mean shifts were 0.32 V off, where 0.25 was allowed and predicting no change gives 0.44. That supports a large change's direction, and not its size. The other quantities are unchecked. No measured shift was compared for Pb. Measured with Sc alone, in other stacks: −0.05 V for a whole film of its oxide, with fixed charge taken out (Adachi et al., ECS Transactions 11(4), 157, 2007).", "limits": "There is no silicon channel, gate metal or fixed charge, and the layer was put at the interface by hand. The potentials have no explicit long-range electrostatics. PET-MAD's energies favour large dipoles more than r²SCAN's do, so it probably exaggerates differences between layers. The slab's free faces can set its gap. The melt's height is fixed by an assumed volume for each oxide, which the added thickness mostly repeats.", "note": "This is one small glass. Its step scatters from glass to glass by 0.6 to 1.2 V, depending on the layer, so only the mean of many is a prediction. A state's shares are as the DFT code divides it among the atoms, and another division would give other shares.", "zero_of_the_shifts": "The blank only adds HfO₂ to HfO₂, which should shift nothing, yet its vacuum step lies 0.26 ± 0.05 V from that of the stack with no layer, for an unknown cause. So the zero of these shifts is unsure by about that much, and those from the blank were mostly more negative than the measured ones.", "threshold_shift_of_all_cells_V": {"mean": -0.781, "standard_error": 0.069, "cells": 127, "mean_from_the_stack_with_no_layer": -0.507}, "r2SCAN": {"vacuum_step_hafnia_less_silica_eV": -0.231, "slab_gap_eV": 3.443, "highest_filled_state_shares": {"O": 0.72, "Si": 0.01, "Hf": 0.04, "Pb": 0.23, "Sc": 0.0}, "lowest_empty_state_shares": {"O": 0.47, "Si": 0.06, "Hf": 0.03, "Pb": 0.45, "Sc": 0.0}, "threshold_shift_V": -1.23, "largest_force_left_eV_per_angstrom": 0.099, "dopants": {"Pb": {"effective_coordination_number": 3.78, "oxygen_bond_angstrom": 2.369, "share_of_its_oxygens_on_Si": 0.42, "share_of_its_oxygens_on_Hf": 0.79}, "Sc": {"effective_coordination_number": 5.13, "oxygen_bond_angstrom": 2.07, "share_of_its_oxygens_on_Si": 0.33, "share_of_its_oxygens_on_Hf": 0.67}}, "Si_O_Si_bridges": 42, "oxygens_on_one_Si": 12, "O_O_bonds": 0}, "structure_from_the_learned_potentials": {"cell_angstrom": [10.5, 10.5, 29.0], "elements": "O Si O O O O O O O O O O O Si Si Si O O Si Si O O O O Si Si O Si Si O Si O Si O O O O Si O Si Si O O O Si O O O O O Si O O O O O O O Si O Si O Si O O Si Si Si Si O O O Hf O O Hf Hf O O O O O O O O O O O O Hf O O O Hf O Hf O O O O O O Hf O Hf O O Hf Hf Hf O O Hf O O O Hf Hf O O O O Hf O Hf Hf O Hf O Hf O Hf O O Hf Hf O O O Hf O O O Hf Pb Pb O Sc Sc O O O Pb O O Pb O O Pb Pb O", "tags": "01100111000100001100110111110001100100111000001010010110000111100011001111121122222111212221111211212221112211212222112211212122112221122211121211111111111111111", "positions_angstrom": [[9.02, 7.674, 6.106], [8.6, 8.139, 12.318], [3.523, 7.648, 10.51], [6.569, 7.898, 8.716], [5.704, 0.952, 7.758], [5.044, 4.723, 14.863], [4.317, 6.371, 12.736], [2.52, 1.686, 9.806], [7.184, 9.766, 6.169], [5.627, 4.313, 5.54], [6.888, 3.154, 7.425], [2.016, 4.338, 10.387], [9.786, 10.264, 6.066], [10.114, 6.482, 6.444], [3.222, 9.884, 6.387], [6.782, 3.162, 5.797], [10.054, 8.49, 12.983], [1.798, 7.185, 13.895], [4.653, 4.762, 6.806], [9.652, 3.538, 6.081], [5.698, 6.191, 10.462], [10.075, 7.18, 15.386], [3.261, 10.345, 7.939], [5.799, 2.607, 9.898], [4.737, 7.155, 11.436], [2.097, 7.807, 9.817], [1.79, 9.447, 9.813], [0.478, 7.964, 14.279], [9.175, 4.836, 8.703], [6.327, 1.685, 5.306], [5.993, 0.391, 6.234], [7.042, 10.059, 10.112], [0.685, 0.419, 15.295], [0.166, 2.249, 5.94], [3.303, 5.57, 6.382], [0.495, 5.043, 12.508], [5.41, 5.811, 7.772], [2.508, 6.942, 6.799], [0.972, 9.37, 15.007], [5.356, 2.333, 11.495], [7.773, 8.788, 9.412], [2.224, 7.022, 8.391], [3.272, 8.268, 6.306], [9.987, 6.098, 8.036], [8.67, 9.215, 6.597], [1.891, 0.118, 5.765], [8.578, 8.05, 10.642], [4.352, 3.371, 7.643], [5.632, 0.768, 11.882], [10.084, 5.055, 5.634], [0.534, 0.724, 6.469], [9.909, 4.655, 10.151], [1.067, 7.062, 6.087], [1.28, 2.438, 12.01], [6.054, 3.155, 12.764], [8.748, 9.251, 8.218], [8.274, 3.358, 5.225], [9.363, 3.619, 7.664], [5.638, 2.512, 8.231], [3.845, 2.836, 11.621], [6.412, 9.875, 11.606], [6.861, 2.96, 15.394], [0.778, 5.277, 10.95], [4.597, 10.316, 5.666], [0.81, 0.624, 8.098], [6.348, 6.304, 8.972], [2.389, 2.852, 10.947], [5.604, 3.232, 14.42], [2.168, 0.381, 8.988], [7.698, 5.417, 8.967], [5.503, 8.571, 11.76], [1.011, 6.854, 10.602], [3.494, 7.765, 18.188], [7.388, 6.031, 19.689], [5.067, 6.494, 18.766], [1.913, 0.841, 23.342], [1.875, 10.274, 19.62], [0.196, 3.888, 20.053], [3.662, 7.24, 23.774], [3.662, 10.047, 23.715], [7.161, 10.049, 23.722], [7.164, 1.99, 23.773], [3.663, 4.797, 23.72], [6.999, 0.84, 19.058], [8.676, 2.898, 18.047], [4.364, 2.21, 14.693], [8.903, 4.844, 21.766], [2.11, 6.418, 18.873], [8.912, 7.565, 21.959], [8.912, 0.843, 23.345], [5.411, 10.092, 21.761], [8.53, 8.902, 18.053], [1.634, 3.102, 17.915], [5.596, 4.721, 19.642], [10.299, 3.395, 15.7], [1.913, 6.092, 23.347], [3.544, 0.866, 19.649], [1.807, 1.29, 16.103], [8.902, 10.092, 21.76], [0.05, 0.834, 19.035], [7.161, 4.8, 23.728], [5.412, 4.844, 21.765], [5.414, 0.842, 23.346], [8.018, 6.811, 12.966], [5.251, 10.374, 19.67], [3.596, 8.816, 20.12], [3.662, 1.988, 23.772], [0.164, 3.428, 22.247], [8.819, 4.495, 19.508], [2.092, 4.495, 19.325], [1.91, 4.839, 21.764], [5.282, 9.032, 18.133], [3.665, 8.677, 22.244], [1.914, 2.313, 21.955], [5.413, 7.565, 21.961], [1.91, 10.088, 21.759], [10.419, 2.221, 17.37], [8.888, 10.164, 19.613], [0.16, 10.047, 23.712], [0.164, 7.24, 23.772], [9.506, 5.567, 17.968], [7.121, 8.978, 20.179], [0.163, 8.677, 22.242], [2.297, 4.141, 14.766], [7.163, 3.433, 22.249], [6.726, 2.149, 17.34], [7.164, 7.241, 23.775], [3.664, 3.428, 22.246], [3.787, 3.832, 20.128], [6.879, 7.632, 18.581], [0.164, 1.988, 23.771], [8.911, 6.094, 23.35], [5.415, 2.315, 21.96], [6.746, 0.413, 16.244], [3.111, 3.016, 16.359], [5.414, 6.093, 23.35], [8.913, 2.316, 21.958], [0.162, 4.798, 23.718], [7.704, 9.56, 12.593], [0.55, 3.416, 13.813], [2.195, 9.276, 17.935], [1.913, 7.562, 21.957], [4.68, 1.84, 17.251], [7.162, 8.682, 22.246], [9.794, 1.174, 11.988], [7.961, 4.753, 11.982], [6.237, 4.131, 17.82], [3.254, 6.009, 14.378], [5.264, 5.612, 16.689], [0.377, 1.23, 13.938], [3.797, 7.002, 16.274], [3.623, 4.524, 17.512], [4.589, 0.069, 15.8], [7.133, 3.503, 20.193], [0.076, 9.01, 20.109], [8.17, 9.354, 15.742], [6.917, 6.901, 16.73], [9.876, 0.529, 16.293], [8.673, 5.296, 15.832], [0.158, 7.562, 17.765], [9.192, 3.082, 12.963]]}, "structure_after_r2SCAN": {"cell_angstrom": [10.5, 10.5, 29.0], "elements": "O Si O O O O O O O O O O O Si Si Si O O Si Si O O O O Si Si O Si Si O Si O Si O O O O Si O Si Si O O O Si O O O O O Si O O O O O O O Si O Si O Si O O Si Si Si Si O O O Hf O O Hf Hf O O O O O O O O O O O O Hf O O O Hf O Hf O O O O O O Hf O Hf O O Hf Hf Hf O O Hf O O O Hf Hf O O O O Hf O Hf Hf O Hf O Hf O Hf O O Hf Hf O O O Hf O O O Hf Pb Pb O Sc Sc O O O Pb O O Pb O O Pb Pb O", "tags": "01100111000100001100110111110001100100111000001010010110000111100011001111121122222111212221111211212221112211212222112211212122112221122211121211111111111111111", "positions_angstrom": [[9.02, 7.674, 6.106], [8.561, 8.219, 12.263], [3.475, 7.602, 10.522], [6.569, 7.898, 8.716], [5.704, 0.952, 7.758], [4.922, 4.689, 14.709], [4.396, 6.407, 12.724], [2.585, 1.734, 9.69], [7.184, 9.766, 6.169], [5.627, 4.313, 5.54], [6.888, 3.154, 7.425], [2.001, 4.396, 10.281], [9.786, 10.264, 6.066], [10.114, 6.482, 6.444], [3.222, 9.884, 6.387], [6.782, 3.162, 5.797], [10.035, 8.603, 12.83], [1.789, 7.254, 13.57], [4.653, 4.762, 6.806], [9.652, 3.538, 6.081], [5.692, 6.197, 10.448], [10.126, 7.247, 15.168], [3.261, 10.345, 7.939], [5.814, 2.632, 9.865], [4.739, 7.176, 11.404], [2.071, 7.811, 9.814], [1.802, 9.46, 9.815], [0.512, 8.038, 14.066], [9.175, 4.836, 8.703], [6.327, 1.685, 5.306], [5.993, 0.391, 6.234], [7.009, 10.111, 10.04], [0.712, 0.443, 15.092], [0.166, 2.249, 5.94], [3.303, 5.57, 6.382], [0.489, 5.057, 12.444], [5.41, 5.811, 7.772], [2.508, 6.942, 6.799], [1.064, 9.415, 14.788], [5.306, 2.371, 11.426], [7.742, 8.818, 9.391], [2.224, 7.022, 8.391], [3.272, 8.268, 6.306], [9.987, 6.098, 8.036], [8.67, 9.215, 6.597], [1.891, 0.118, 5.765], [8.535, 8.079, 10.606], [4.352, 3.371, 7.643], [5.552, 0.803, 11.809], [10.084, 5.055, 5.634], [0.534, 0.724, 6.469], [9.896, 4.642, 10.135], [1.067, 7.062, 6.087], [1.224, 2.445, 11.81], [6.048, 3.217, 12.62], [8.748, 9.251, 8.218], [8.274, 3.358, 5.225], [9.363, 3.619, 7.664], [5.638, 2.512, 8.231], [3.811, 2.92, 11.53], [6.364, 9.933, 11.527], [6.852, 3.014, 15.172], [0.759, 5.301, 10.89], [4.597, 10.316, 5.666], [0.81, 0.624, 8.098], [6.348, 6.304, 8.972], [2.373, 2.9, 10.821], [5.563, 3.248, 14.253], [2.168, 0.381, 8.988], [7.698, 5.417, 8.967], [5.473, 8.618, 11.651], [0.937, 6.882, 10.545], [3.387, 7.851, 17.906], [7.267, 6.111, 19.383], [4.973, 6.595, 18.464], [1.795, 0.918, 23.026], [1.755, 10.352, 19.324], [0.079, 3.962, 19.734], [3.544, 7.316, 23.458], [3.544, 10.123, 23.398], [7.042, 10.125, 23.406], [7.045, 2.067, 23.456], [3.544, 4.874, 23.404], [6.915, 0.906, 18.799], [8.602, 2.934, 17.801], [4.347, 2.198, 14.469], [8.784, 4.921, 21.45], [2.025, 6.497, 18.597], [8.793, 7.642, 21.642], [8.793, 0.92, 23.028], [5.292, 10.169, 21.445], [8.435, 8.985, 17.778], [1.578, 3.169, 17.638], [5.466, 4.801, 19.334], [10.186, 3.434, 15.474], [1.794, 6.168, 23.03], [3.414, 0.939, 19.348], [1.816, 1.352, 15.858], [8.783, 10.169, 21.444], [-0.047, 0.914, 18.788], [7.042, 4.876, 23.412], [5.293, 4.92, 21.449], [5.295, 0.919, 23.03], [7.982, 6.915, 12.949], [5.128, 10.462, 19.367], [3.507, 8.894, 19.807], [3.544, 2.064, 23.456], [0.045, 3.505, 21.93], [8.69, 4.571, 19.204], [1.983, 4.576, 19.052], [1.792, 4.916, 21.448], [5.176, 9.133, 17.811], [3.546, 8.754, 21.927], [1.795, 2.39, 21.639], [5.294, 7.641, 21.645], [1.791, 10.165, 21.443], [10.354, 2.288, 17.136], [8.767, 10.26, 19.327], [0.042, 10.124, 23.396], [0.045, 7.316, 23.456], [9.387, 5.617, 17.66], [6.996, 9.055, 19.871], [0.045, 8.753, 21.926], [2.231, 4.142, 14.582], [7.044, 3.51, 21.933], [6.687, 2.233, 17.111], [7.046, 7.318, 23.459], [3.545, 3.505, 21.93], [3.669, 3.896, 19.835], [6.778, 7.721, 18.293], [0.046, 2.065, 23.455], [8.793, 6.17, 23.033], [5.296, 2.392, 21.644], [6.747, 0.502, 16.0], [3.11, 3.057, 16.164], [5.295, 6.169, 23.034], [8.794, 2.393, 21.642], [0.043, 4.874, 23.401], [7.652, 9.636, 12.515], [0.508, 3.389, 13.668], [2.069, 9.343, 17.643], [1.794, 7.639, 21.641], [4.651, 1.879, 17.048], [7.044, 8.759, 21.93], [9.747, 1.193, 11.777], [7.932, 4.82, 11.954], [6.174, 4.227, 17.52], [3.148, 6.029, 14.218], [5.202, 5.709, 16.431], [0.349, 1.23, 13.728], [3.69, 7.054, 16.008], [3.568, 4.602, 17.289], [4.585, 0.078, 15.578], [6.998, 3.576, 19.874], [-0.039, 9.072, 19.8], [8.154, 9.446, 15.491], [6.849, 6.981, 16.436], [9.897, 0.552, 16.078], [8.595, 5.462, 15.528], [0.059, 7.635, 17.576], [9.158, 3.08, 12.746]]}, "run_times": ["melt and quench of 2 cells with the learned potential PET-MAD, 64 runs (161 atoms): 2,574 to 8,389 s each on 4 vCPUs (AMD EPYC, Intel Xeon).", "r²SCAN relaxation, 128 runs (161 atoms): 114 to 1,259 s each on 16 vCPUs (AMD EPYC, Intel Xeon).", "HSE06 single point, 4 runs (161 atoms): 429 to 962 s each on 16 vCPUs (AMD EPYC, Intel Xeon)."]}